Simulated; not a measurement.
{"formula": "Y2O2(SeO4)", "space_group": "I4_1/acd", "property": "electric field gradients and quadrupole couplings", "method": {"name": "r²SCAN", "program": "dft", "known_error": "In our tests on 74 crystals, 83 quadrupole couplings of various elements lay typically 10% from the measured ones, and within 25% four times in five, though small ones can be far off."}, "notes": ["The gradients are for atoms at rest. Vzz is the tensor's principal value of largest size. A coupling is the size of eQVzz/h, for the isotope's tabulated quadrupole moment Q (Stone, IAEA, INDC(NDS)-0833, 2021). A site's number counts its element's sites in the structure's order.", "The remaining notes are on the crystal's structure and ground state.", "The gap in r²SCAN is typically 20 to 30% too narrow, by our tests."], "values": {"sites": {"Y": {"Vzz_1e21_V_per_m2": 6.6, "asymmetry": 0.63}, "Se": {"Vzz_1e21_V_per_m2": -2.71, "asymmetry": 0.0}, "O1": {"Vzz_1e21_V_per_m2": 1.24, "asymmetry": 0.7, "Vzz_axis": "at 89° to its shortest bond (to Y)", "isotope": "17O", "quadrupole_coupling_size_MHz": 0.77, "highest_NQR_line_MHz": 0.214}, "O2": {"Vzz_1e21_V_per_m2": 18.5, "asymmetry": 0.35, "Vzz_axis": "towards a neighbouring Se", "isotope": "17O", "quadrupole_coupling_size_MHz": 11.4, "highest_NQR_line_MHz": 3.35}}}, "structure": {"origin_choice": 2, "cell": {"a": 5.54, "c": 29.59}, "sites": [["Y", "16d", 0, 0.25, 0.0375], ["Se", "8a", 0, 0.25, 0.375], ["O", "16e", 0.2403, 0, 0.25], ["O", "32g", 0.1598, 0.0877, 0.8387]], "relaxed_in": "r²SCAN", "starting_structure": "a guess, made by putting other elements into another crystal's structure, and relaxing or resizing it with learned potentials"}, "ground_state": {"method": "r²SCAN", "program": "dft", "energy_above_hull_meV_per_atom": 0, "magnetic_order": "none"}, "notes_on_the_results": {"notes": ["By Löwdin's projections, O1's p orbital along the axis of Vzz holds 1.66 electrons, and the two across it 1.67 each on average; O2's p orbital along the axis of Vzz holds 1.35 electrons, and the two across it 1.81 each on average. These counts move charge from anions to cations, so they compare only between sites with like neighbours, and to about 0.03 electron. In our tests such counts followed large changes of a gradient, but not always those of about 10%."]}, "run_times": {"this_property": ["r²SCAN single point with electric field gradients (36 atoms, 100 k-points): 14 s on 16 vCPUs (AMD EPYC).", "r²SCAN single point (36 atoms, 100 k-points): 20 s on 16 vCPUs (AMD EPYC).", "Together these used 9.1 vCPU-minutes."]}}